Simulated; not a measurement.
{"formula": "C10H14O", "space_group": "Cmc2_1", "property": "orbital make-up of the electronic states", "method": {"name": "r²SCAN+rVV10, with Löwdin's projections of the states", "program": "our DFT code", "known_error": "In our tests on 61 crystals, our DFT code and VASP agreed within 0.05 eV on a centre and 1 point on a share nine times in ten, but another choice of orbitals often changes a share by 10 to 60% of itself, and typically moves a centre by 0.1 eV, or by 0.3 for an early metal's d and 0.7 for a metal's p."}, "notes": ["Our DFT code projects the states on free atoms' orbitals, made orthogonal by Löwdin's method, and our own script averages over energy, so counts and shares are approximate.", "A shell's centre is the mean energy of the middle 80% of its filled states, over all its element's atoms, and its marks are the means around their 10% and 90% points. Its count includes its share of the bonds, so a formally empty shell has one too.", "Energies are from the valence-band top, and states are counted down to −12 eV. A shell may have gaps between its marks, so its centre is a mean and needn't be a level. Weight in a distant band can pull a mark far out, and the centre too.", "The shares of the highest filled and the lowest empty state are means over any states that are degenerate with them. Those within 0.3 eV can differ, since a flatter band nearby can outweigh that state.", "The rest of the states lies in shells that aren't named, such as most elements' outer s, or in no orbital, as between the atoms.", "The remaining notes are on the crystal's structure and ground state.", "In a crystal of molecules, the gap in r²SCAN+rVV10 was typically 35 to 45% narrower than by G₀W₀ in our tests."], "caution": "Some of these results are doubtful; see the notes after them.", "structure": {"cell": {"a": 6.776, "b": 10.485, "c": 10.329}, "sites": [["C", "4a", 0, 0.084, 0], ["C", "4a", 0, 0.1226, 0.143], ["C", "4a", 0, 0.2683, 0.1528], ["C", "4a", 0, 0.3336, 0.8788], ["C", "8b", 0.1842, 0.137, 0.9329], ["C", "8b", 0.1839, 0.3222, 0.0865], ["C", "8b", 0.1854, 0.284, 0.9423], ["H", "4a", 0, 0.0201, 0.492], ["H", "4a", 0, 0.2987, 0.2542], ["H", "8b", 0.131, 0.0841, 0.1913], ["H", "8b", 0.1823, 0.2157, 0.6321], ["H", "8b", 0.1816, 0.3993, 0.4792], ["H", "8b", 0.1887, 0.1062, 0.8317], ["H", "8b", 0.1864, 0.426, 0.0972], ["H", "8b", 0.1869, 0.1757, 0.3923], ["O", "4a", 0, 0.4046, 0.7852]], "relaxed_in": "r²SCAN+rVV10", "starting_structure": "a measured one from the Crystallography Open Database"}, "values": {"filled_shells": {"C 2p": {"electrons_per_atom": 2.9, "centre_eV": -4.72, "lower_mark_eV": -9.2, "upper_mark_eV": -1.8}, "H 1s": {"electrons_per_atom": 0.7, "centre_eV": -5.04, "lower_mark_eV": -10.1, "upper_mark_eV": -1.8}, "O 2p": {"electrons_per_atom": 4.6, "centre_eV": -3.56, "lower_mark_eV": -6.4, "upper_mark_eV": -0.2}}, "shares_within_0.3_eV_of_the_valence_band_top_percent": {"O 2p": 57, "C 2p": 31, "H 1s": 8, "the rest": 3}, "shares_within_0.3_eV_of_the_conduction_band_bottom_percent": {"C 2p": 61, "O 2p": 28, "H 1s": 4, "the rest": 7}, "shares_of_the_highest_filled_state_percent": {"O 2p": 54, "C 2p": 35, "H 1s": 8, "the rest": 3}, "shares_of_the_lowest_empty_state_percent": {"C 2p": 56, "O 2p": 29, "H 1s": 6, "the rest": 9}}, "ground_state": {"method": "r²SCAN+rVV10", "program": "our DFT code", "energy_above_hull_meV_per_atom": 91, "magnetic_order": "none"}, "notes_on_the_results": {"notes": ["What a shell has below the lowest energy that is counted, as in the 2s bands of N, O and F, is left out, so its count can be short. That limit may run through a band here, so the marks and centres of H 1s may depend on it.", "The remaining notes are on the crystal's structure and ground state.", "Its volume ends 8% smaller than in the measured structure from which it began. The calculation leaves out thermal and zero-point expansion."]}, "run_times": {"this_property": ["Our DFT code, r²SCAN+rVV10 single point with density of states (50 atoms, 75 k-points, 600-point k-mesh for the density of states): 64 s on 16 vCPUs (AMD EPYC)."]}}